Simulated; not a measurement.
{"film": "amorphous Ga–Zn oxide (Ga:Zn = 2:1)", "defect": "one added H", "method": "Plane-wave PAW DFT in VASP 6.6.1, with the potentials In_d, Ga_d_GW, Zn, O and H, at 450 eV, in a periodic amorphous cell of about 72 metal atoms, made self-consistent at the one k-point (¼, ¼, ¼). Each run begins with a rough one in PBEsol, which in a charged cell gives a BRMIX warning, as it starts from neutral atoms. Every run is a single point at a structure that r²SCAN relaxed in our DFT code, in a cell that a learned potential had quenched. A defect's structure is a minimum from a search about one site. It needn't be the lowest there, nor its charge the stable one. The cell has one defect for about 100 O, and a uniform background cancels any charge. Its O are matched to the perfect film's by the least movement, which also names any vacant site, and a distance from the defect is from the nearest of that site and its H. r²SCAN and LAK are meta-GGAs, and HSE06 is a screened hybrid. A shift is a core electron's binding energy, as XPS sees it, less its element's mean in the perfect cell. An initial-state shift has no hole, and is that of the depth of r²SCAN's 1s level, for the metals too. A shift with the hole comes from the cost in total energy of taking an electron from one atom's O 1s, In 3d, Ga 2p or Zn 2p shell and out of the cell, while the valence electrons relax, without spin, and the atoms and the other core electrons are held. That cost less the 1s level's depth is set against its mean over eight O, or two atoms of that metal, drawn at random from the perfect cell, and the difference is added to the initial-state shift. A defect's cell is aligned with the perfect one on the levels of the half of the atoms that lie furthest from the defect. The atoms described are any hydroxyl's O, the nearest metal to any H on metal and, where electrons are trapped, the nearby metal or pair of metals whose spheres gain most s electrons in r²SCAN. Beside an H, those must also match the metals that hold the electrons in our DFT code. If that leaves no O or no metal, the most changed one is added, which is that within 4 Å whose 1s level the defect moves most, up or down. In, Ga and Zn count as bonded to O within 2.65, 2.35 and 2.5 Å, and to H within 2.45, 2.2 and 2.25, and H to O within 1.3.", "film's_making": "The film is modelled by 8 cubic, periodic and stoichiometric cells of 168 atoms, with no surface and no hydrogen of their own. A learned potential cooled each from a melt, at 10 K/ps from 1,900 to 700 K, at no pressure. r²SCAN relaxed the cells to zero pressure, though a cube keeps a shear stress of about 1 GPa, and aged them: it put a vacancy (neutral, and +2) or a proton at each O, or a hydride beside each metal atom, relaxed, undid that and relaxed again, and kept any form that was over 0.04 eV lower with no O–O or metal–metal bond. A wider search can still find lower ones. A sputtered or ALD film isn't made so, and its structure may differ.", "known_errors": "An initial-state shift can have the wrong sign beside a defect: in our first 450 or so defects, r²SCAN's hole added 0.4 to 1.0 eV at a hydroxyl, and took 0.3 to 1.0 eV from a metal with trapped electrons, 0.2 ± 0.1 from a hydride's metal and 0.1 ± 0.2 from an O beside a vacancy. Beside a charged defect that was alone, with no free carriers, the shifts would be roughly 0.2 eV higher for each positive charge and lower for each negative one, which can be 100% of them, and that isn't added. The few drawn atoms leave the zero of the shifts with a hole unsure by about 0.04 eV, or 8% of a shift of 0.5 eV. In five defects' cells, a cutoff of 600 eV or four k-points moved r²SCAN's shifts by at most 0.01 eV, or 2% of their mean size. Between gases, such shifts were within about 5% of those of PySCF with all electrons, though each metal had only two or three gases. No larger cell was tried, and no second code has repeated a film.", "lab_check": "Against hydroxyls' measured O 1s shifts in eight crystalline hydroxides and oxyhydroxides, r²SCAN's were 14% (0.16 eV) off on average, mostly too small, which passes our bar of 25%. LAK's and HSE06's were 12% off. In amorphous InGaZnO₄, ZnGa₂O₄ and ZnAl₂O₄, seven separations of O 1s from a metal's line, less the same in that metal's own oxide, were 92% (0.23 eV) off in r²SCAN, which misses that bar, though the sources themselves scatter by 0.1 to 0.3 eV. The shifts of metal–metal bonds in GaSe and InSe had the right sign and were 33% too small, but are too few for a test. No shift at a vacancy or a hydride was checked.", "series": "XPS shifts: added H atoms in amorphous Ga–Zn oxide (Ga:Zn = 2:1)", "cell": {"name": "cell 3, site 93", "atoms_with_no_defect": "Ga48 Zn24 O96", "side_Å": 12.69, "film's_density_g/cm³": 5.08}, "charge": "−1", "hydrogen_is": "H on metal", "atoms_within_4_Å_of_the_defect_or_described_below,_by_their_numbers_in_this_cell,_xyz_in_Å": "H 168: 0.00 0.00 0.00; Ga 21: 1.63 -0.26 0.22; Zn 49: -1.71 -0.35 -0.15; Ga 28: 0.05 1.74 -1.41; O 143: 1.75 1.05 -1.32; O 164: -1.34 0.62 -1.94; O 111: 1.16 -1.45 1.67; O 122: -1.69 -0.41 1.80; O 142: -0.66 2.56 0.10; O 93: 1.53 1.21 1.83; O 157: 1.88 -1.61 -1.19; O 113: -1.80 -2.27 -0.58; Zn 65: -0.69 -2.06 2.07; Ga 40: 0.33 2.59 1.63; Zn 70: 1.97 -0.48 -2.78; Zn 60: 1.09 -0.23 3.32; O 77: -3.57 0.31 -0.60; O 146: 3.60 -0.47 0.41; Ga 41: -0.85 -3.09 -1.93; Zn 57: -1.01 -0.35 -3.66; Ga 13: -2.37 0.80 2.90; O 145: -0.13 -2.08 -3.30; O 90: -1.17 2.39 2.91", "about_this_form": ["This form came from a search for H on metal, which usually isn't the lowest at this charge: in r²SCAN a hydroxyl beside a metal–metal bond is often lower."], "atoms": [{"line": "O 1s of atom 113", "is": "the most changed O within 4 Å", "neighbours_(and_how_many_O_each_metal_has)": "Ga at 1.85 Å (4 O), Zn at 1.91 Å (5 O), Zn at 1.96 Å (4 O)", "from_the_defect_Å": 2.95, "in_the_perfect_film": "Ga at 1.88 Å (4 O), Zn at 1.95 Å (5 O), Zn at 1.96 Å (4 O), Zn at 2.47 Å (6 O)", "moved_from_there_Å": 0.21, "initial-state_shift_in_r²SCAN_eV": -0.61, "of_which_the_change_from_the_perfect_film_eV": -0.44, "shift_with_the_hole_eV": {"r²SCAN": -0.73, "LAK": -0.75, "HSE06": -0.8}}, {"line": "Ga 2p of atom 21", "is": "the nearest metal to an H on metal", "neighbours": "O at 1.93, 1.97, 1.98, 2.02 and 2.19 Å; H at 1.67 Å; nearest metal Ga at 2.81 Å", "from_the_defect_Å": 1.67, "in_the_perfect_film": "O at 1.88, 1.90, 1.91, 1.98 and 2.03 Å; nearest metal Ga at 2.78 Å", "moved_from_there_Å": 0.24, "initial-state_shift_in_r²SCAN_eV": -0.76, "of_which_the_change_from_the_perfect_film_eV": -0.35, "shift_with_the_hole_eV": {"r²SCAN": -1.0, "LAK": -0.98, "HSE06": -1.06}}], "other_atoms_within_4_Å": {"columns": "the atom (and its neighbours), its distance from the defect in Å, its initial-state shift in r²SCAN, and the change in that from the perfect film, in eV", "rows": ["Zn 49 (4 O and 1 H, was 4 O) 1.75 -0.65 -0.38", "Ga 28 (4 O) 2.24 -0.27 -0.09", "O 143 (Ga2Zn2) 2.42 -0.42 -0.38", "O 164 (Ga2Zn2) 2.44 -0.39 -0.33", "O 111 (Ga2Zn2) 2.49 -0.74 -0.16", "O 122 (GaZn2) 2.50 -0.72 -0.41", "O 142 (Ga2Zn) 2.64 -0.14 -0.17", "O 93 (Ga2Zn2) 2.68 -0.19 -0.11", "O 157 (Ga2Zn) 2.75 -1.21 -0.17", "Zn 65 (5 O, was 6 O) 3.00 -0.07 -0.09", "Ga 40 (4 O) 3.08 -0.04 -0.15", "Zn 70 (4 O) 3.44 -0.39 -0.20", "Zn 60 (5 O) 3.50 0.20 0.08", "O 77 (Ga2Zn) 3.63 -0.45 -0.26", "O 146 (Ga3) 3.65 -0.74 -0.21", "Ga 41 (4 O) 3.74 -0.34 -0.16", "Zn 57 (6 O) 3.82 -0.46 -0.12", "Ga 13 (4 O) 3.83 0.28 -0.14", "O 145 (Ga2Zn) 3.90 -0.07 -0.11", "O 90 (Ga3) 3.95 0.98 -0.10"]}, "initial-state_shifts_in_r²SCAN_of_the_cell's_96_O": {"mean_change_from_the_perfect_film_of_the_12_within_4_Å_eV": -0.24, "greatest_eV": {"here": 0.98, "at_the_same_sites_in_the_perfect_film": 1.07}, "number_over_+0.8_eV": {"here": 3, "at_the_same_sites_in_the_perfect_film": 4}}, "rough_addition_to_the_shifts_beside_the_defect_if_it_were_alone,_with_no_background_or_free_carriers,_as_a_point_charge_in_the_film's_calculated_static_permittivity_eV": -0.26, "mean_seconds_for_one_hole_on_16_vCPUs,_with_the_last_two_starting_from_r²SCAN's_orbitals": {"the start in PBEsol": 230, "r²SCAN": 264, "LAK": 281, "HSE06": 2643}, "run_times": ["r²SCAN ground state, with core levels and field gradients, in VASP, 2 runs (168 to 169 atoms): 542 to 660 s each on 16 vCPUs (Intel Xeon).", "single points with a core hole in r²SCAN, then LAK, then HSE06, in VASP, 2 runs (169 atoms): 3,391 to 3,448 s each on 16 vCPUs (AMD EPYC, Intel Xeon).", "LAK ground state, with core levels and field gradients, in VASP (169 atoms): 601 s on 16 vCPUs (Intel Xeon).", "HSE06 ground state, with core levels and field gradients, in VASP (169 atoms): 3,112 s on 16 vCPUs (Intel Xeon)."]}